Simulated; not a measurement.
{"series": "The ions of Ru(PhEt)L (L neutral), in the gas", "what_changes": "the ligand L", "about": "These values are gathered from the members' own records, and the series may have further members that aren't given here. A pair of members is compared in the methods that have both. The methods disagree on it if two put it in opposite orders, each by more than any stated margin, and it's otherwise too close to tell if one is within that margin. Signs are counted likewise. A percentage is null where the mean size is within the margin. Agreement between methods doesn't show that they're right.", "quantities": [{"quantity": "the vertical ionisation energy, in eV", "methods_and_checks": ["Single points in PySCF, in a triple-zeta basis with diffuse functions (quadruple zeta for CCSD(T)), on ωB97X-D3(BJ) structures, with a shared spin–orbit shift and, unless the value is vertical, zero-point energy. A member may never have been made. The check that follows covers only the members that are marked as within it. On 24 measured vertical ionisation energies of transition metals' compounds (d⁰ and d¹⁰ halides and oxides, metallocenes and two carbonyls), ωB97M-V is off by a mean of 0.22 eV (2.3%), which passes the limit of 5% that was set beforehand, as do its trends."], "members": [{"member": "Ru(PhEt)(cod) (L = cod, 1,5-cyclooctadiene)", "ωB97M-V": 6.63, "PBE0-D3(BJ)": 6.57, "r²SCAN-D4": 6.61, "B2GP-PLYP-D3(BJ)": 6.98}, {"member": "Ru(PhEt)(chd) (L = chd, 1,3-cyclohexadiene)", "ωB97M-V": 6.69, "PBE0-D3(BJ)": 6.65, "r²SCAN-D4": 6.68, "B2GP-PLYP-D3(BJ)": 7.03}, {"member": "Ru(PhEt)(C4H6) (L = C4H6, butadiene)", "ωB97M-V": 6.74, "PBE0-D3(BJ)": 6.72, "r²SCAN-D4": 6.76, "B2GP-PLYP-D3(BJ)": 7.07}, {"member": "Ru(PhEt)(dmbd) (L = dmbd, 2,3-dimethylbutadiene)", "ωB97M-V": 6.6, "PBE0-D3(BJ)": 6.58, "r²SCAN-D4": 6.6, "B2GP-PLYP-D3(BJ)": 6.94}], "agreement": {"margin": 0.05, "all methods": {"on_each_member's_sign": {"agree": 4, "disagree": 0}, "on_each_pair's_order": {"agree": 3, "disagree": 0, "too_close_to_tell": 3}}, "PBE0-D3(BJ) against ωB97M-V": {"on_each_member's_sign": {"agree": 4, "disagree": 0}, "on_each_pair's_order": {"agree": 4, "disagree": 0, "too_close_to_tell": 2}, "mean_difference": -0.035, "mean_absolute_difference_as_percent_of_the_mean_size": 0.5, "mean_absolute_difference_in_changes_between_members_as_percent_of_their_mean_size": 29.2}, "r²SCAN-D4 against ωB97M-V": {"on_each_member's_sign": {"agree": 4, "disagree": 0}, "on_each_pair's_order": {"agree": 4, "disagree": 0, "too_close_to_tell": 2}, "mean_difference": -0.0025, "mean_absolute_difference_as_percent_of_the_mean_size": 0.2, "mean_absolute_difference_in_changes_between_members_as_percent_of_their_mean_size": 27.1}, "B2GP-PLYP-D3(BJ) against ωB97M-V": {"on_each_member's_sign": {"agree": 4, "disagree": 0}, "on_each_pair's_order": {"agree": 3, "disagree": 0, "too_close_to_tell": 3}, "mean_difference": 0.34, "mean_absolute_difference_as_percent_of_the_mean_size": 5.1, "mean_absolute_difference_in_changes_between_members_as_percent_of_their_mean_size": 12.5}}}, {"quantity": "the adiabatic ionisation energy, in eV", "methods_and_checks": ["Single points in PySCF, in a triple-zeta basis with diffuse functions (quadruple zeta for CCSD(T)), on ωB97X-D3(BJ) structures, with a shared spin–orbit shift and, unless the value is vertical, zero-point energy. A member may never have been made. Each ion has the lowest form that any start reached. Other isomers weren't searched for, and may lie lower. The check that follows covers only the members that are marked as within it. On 23 measured adiabatic ionisation energies of transition metals' compounds (small oxides, carbonyls, Cp compounds and three monofluorides), ωB97M-V is off by a mean of 0.22 eV (2.9%), which passes the limit of 5% that was set beforehand, as do its trends."], "members": [{"member": "Ru(PhEt)(cod) (L = cod, 1,5-cyclooctadiene)", "ωB97M-V": 5.98, "PBE0-D3(BJ)": 6.02, "r²SCAN-D4": 6.06, "B2GP-PLYP-D3(BJ)": 6.41}, {"member": "Ru(PhEt)(chd) (L = chd, 1,3-cyclohexadiene)", "ωB97M-V": 6.06, "PBE0-D3(BJ)": 6.08, "r²SCAN-D4": 6.1, "B2GP-PLYP-D3(BJ)": 6.43}, {"member": "Ru(PhEt)(C4H6) (L = C4H6, butadiene)", "ωB97M-V": 6.14, "PBE0-D3(BJ)": 6.16, "r²SCAN-D4": 6.19, "B2GP-PLYP-D3(BJ)": 6.48}, {"member": "Ru(PhEt)(dmbd) (L = dmbd, 2,3-dimethylbutadiene)", "ωB97M-V": 6.0, "PBE0-D3(BJ)": 6.03, "r²SCAN-D4": 6.05, "B2GP-PLYP-D3(BJ)": 6.37}], "agreement": {"margin": 0.05, "all methods": {"on_each_member's_sign": {"agree": 4, "disagree": 0}, "on_each_pair's_order": {"agree": 2, "disagree": 0, "too_close_to_tell": 4}}, "PBE0-D3(BJ) against ωB97M-V": {"on_each_member's_sign": {"agree": 4, "disagree": 0}, "on_each_pair's_order": {"agree": 4, "disagree": 0, "too_close_to_tell": 2}, "mean_difference": 0.0275, "mean_absolute_difference_as_percent_of_the_mean_size": 0.5, "mean_absolute_difference_in_changes_between_members_as_percent_of_their_mean_size": 13.0}, "r²SCAN-D4 against ωB97M-V": {"on_each_member's_sign": {"agree": 4, "disagree": 0}, "on_each_pair's_order": {"agree": 3, "disagree": 0, "too_close_to_tell": 3}, "mean_difference": 0.055, "mean_absolute_difference_as_percent_of_the_mean_size": 0.9, "mean_absolute_difference_in_changes_between_members_as_percent_of_their_mean_size": 22.2}, "B2GP-PLYP-D3(BJ) against ωB97M-V": {"on_each_member's_sign": {"agree": 4, "disagree": 0}, "on_each_pair's_order": {"agree": 3, "disagree": 0, "too_close_to_tell": 3}, "mean_difference": 0.378, "mean_absolute_difference_as_percent_of_the_mean_size": 6.2, "mean_absolute_difference_in_changes_between_members_as_percent_of_their_mean_size": 50.0}}}, {"quantity": "the adiabatic electron affinity, in eV", "methods_and_checks": ["Single points in PySCF, in a triple-zeta basis with diffuse functions (quadruple zeta for CCSD(T)), on ωB97X-D3(BJ) structures, with a shared spin–orbit shift and, unless the value is vertical, zero-point energy. A member may never have been made. Each ion has the lowest form that any start reached. Other isomers weren't searched for, and may lie lower. The check that follows covers only the members that are marked as within it. On 36 measured adiabatic electron affinities of transition metals' compounds (mostly oxides and carbonyls, with only two halides), ωB97M-V is off by a mean of 0.20 eV (9.8%), which passes the limit of 12% that was set beforehand, as do its trends."], "members": [{"member": "Ru(PhEt)(cod) (L = cod, 1,5-cyclooctadiene)", "note": "In ωB97M-V the anion lies above the neutral and a free electron, so it's at best metastable.", "ωB97M-V": -0.44, "PBE0-D3(BJ)": -0.33, "r²SCAN-D4": -0.18, "B2GP-PLYP-D3(BJ)": -0.46}, {"member": "Ru(PhEt)(chd) (L = chd, 1,3-cyclohexadiene)", "note": "In ωB97M-V the anion lies above the neutral and a free electron, so it's at best metastable.", "ωB97M-V": -0.63, "PBE0-D3(BJ)": -0.53, "r²SCAN-D4": -0.42, "B2GP-PLYP-D3(BJ)": -0.74}, {"member": "Ru(PhEt)(C4H6) (L = C4H6, butadiene)", "note": "In ωB97M-V the anion lies above the neutral and a free electron, so it's at best metastable.", "ωB97M-V": -0.64, "PBE0-D3(BJ)": -0.54, "r²SCAN-D4": -0.41, "B2GP-PLYP-D3(BJ)": -0.72}, {"member": "Ru(PhEt)(dmbd) (L = dmbd, 2,3-dimethylbutadiene)", "note": "In ωB97M-V the anion lies above the neutral and a free electron, so it's at best metastable.", "ωB97M-V": -0.65, "PBE0-D3(BJ)": -0.56, "r²SCAN-D4": -0.44, "B2GP-PLYP-D3(BJ)": -0.76}], "agreement": {"margin": 0.05, "all methods": {"on_each_member's_sign": {"agree": 4, "disagree": 0}, "on_each_pair's_order": {"agree": 3, "disagree": 0, "too_close_to_tell": 3}}, "PBE0-D3(BJ) against ωB97M-V": {"on_each_member's_sign": {"agree": 4, "disagree": 0}, "on_each_pair's_order": {"agree": 3, "disagree": 0, "too_close_to_tell": 3}, "mean_difference": 0.1, "mean_absolute_difference_as_percent_of_the_mean_size": 16.9, "mean_absolute_difference_in_changes_between_members_as_percent_of_their_mean_size": 9.4}, "r²SCAN-D4 against ωB97M-V": {"on_each_member's_sign": {"agree": 4, "disagree": 0}, "on_each_pair's_order": {"agree": 3, "disagree": 0, "too_close_to_tell": 3}, "mean_difference": 0.228, "mean_absolute_difference_as_percent_of_the_mean_size": 38.6, "mean_absolute_difference_in_changes_between_members_as_percent_of_their_mean_size": 26.6}, "B2GP-PLYP-D3(BJ) against ωB97M-V": {"on_each_member's_sign": {"agree": 4, "disagree": 0}, "on_each_pair's_order": {"agree": 3, "disagree": 0, "too_close_to_tell": 3}, "mean_difference": -0.08, "mean_absolute_difference_as_percent_of_the_mean_size": 13.6, "mean_absolute_difference_in_changes_between_members_as_percent_of_their_mean_size": 46.9}}}, {"quantity": "the peak of the total cross section for ionisation by electrons, in Å²", "methods_and_checks": ["The binary-encounter-Bethe (BEB) model, on PySCF's Hartree–Fock orbitals with its threshold moved to DFT's ionisation energy, or on G₀W₀'s levels from ωB97X-D3(BJ). Both have core potentials beyond Ne. On 1 measured peak cross section of a transition metal's compound, BEB on Hartree–Fock's levels is off by 0.30 Å² (2.0%), but that is too few to judge."], "members": [{"member": "Ru(PhEt)(cod) (L = cod, 1,5-cyclooctadiene)", "BEB on Hartree–Fock's levels": 44.4, "BEB on G₀W₀'s levels": 52.1}, {"member": "Ru(PhEt)(chd) (L = chd, 1,3-cyclohexadiene)", "BEB on Hartree–Fock's levels": 38.2, "BEB on G₀W₀'s levels": 45.2}, {"member": "Ru(PhEt)(C4H6) (L = C4H6, butadiene)", "BEB on Hartree–Fock's levels": 33.6, "BEB on G₀W₀'s levels": 39.7}, {"member": "Ru(PhEt)(dmbd) (L = dmbd, 2,3-dimethylbutadiene)", "BEB on Hartree–Fock's levels": 38.8, "BEB on G₀W₀'s levels": 45.9}], "agreement": {"BEB on G₀W₀'s levels against BEB on Hartree–Fock's levels": {"on_each_member's_sign": {"agree": 4, "disagree": 0}, "on_each_pair's_order": {"agree": 6, "disagree": 0}, "mean_difference": 6.98, "mean_absolute_difference_as_percent_of_the_mean_size": 18.0, "mean_absolute_difference_in_changes_between_members_as_percent_of_their_mean_size": 14.8}}}, {"quantity": "the mean static electronic polarisability, in Å³", "methods_and_checks": ["ωB97M-V without its VV10 term, in PySCF, with all electrons in x2c-TZVPPall and diffuse functions. The polarisability is the electronic part alone, from the dipole in small static fields. The check that follows covers only the members that are marked as within it. On 16 measured polarisabilities (of hydrides, halides, three metallocenes and OsO4), ωB97M-V is off by a mean of 0.31 Å³ (3.6%), which passes the limit of 6% that was set beforehand, as do its trends."], "members": [{"member": "Ru(PhEt)(cod) (L = cod, 1,5-cyclooctadiene)", "ωB97M-V": 30.8}, {"member": "Ru(PhEt)(chd) (L = chd, 1,3-cyclohexadiene)", "ωB97M-V": 27.7}, {"member": "Ru(PhEt)(C4H6) (L = C4H6, butadiene)", "ωB97M-V": 24.5}, {"member": "Ru(PhEt)(dmbd) (L = dmbd, 2,3-dimethylbutadiene)", "ωB97M-V": 28.3}]}]}